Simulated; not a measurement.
{"formula": "ScSb2", "space_group": "Pnma", "property": "Mössbauer parameters", "of": {"nucleus": "121Sb"}, "method": {"name": "r²SCAN", "program": "dft", "known_error": "In our tests its isomer shifts missed 16 measured ones by 0.5 mm/s on average, and its quadrupole couplings missed 83 measured ones of various elements, three of them Sb's, by 10% in the median."}, "notes": ["The parameters are for atoms at rest. Velocities are for the γ ray of 37.13 keV. The coupling is eQVzz, for the ground level's tabulated quadrupole moment Q of −543 mb (Stone, IAEA, INDC(NDS)-0833, 2021). A site's number counts its element's sites in the structure's order.", "The isomer shift is against InSb, from the density at the nucleus by a straight line that is fitted to the measured shifts of 16 sites. In our tests that line put InSb itself at +0.47 mm/s, and not at zero. How well it ranks similar crystals hasn't been tested.", "Spin–orbit coupling is left out, which can move the gradients at and beside Sb. In our tests it moved some heavy elements' by next to nothing, and Bi's in Bi₂Se₃ by over half."], "values": {"sites": {"Sb1": {"isomer_shift_mm_per_s": -0.37, "quadrupole_coupling_mm_per_s": -9.92, "Vzz_1e21_V_per_m2": 22.6, "asymmetry": 0.7, "Vzz_axis": "at 85° to its shortest bond (to Sc)"}, "Sb2": {"isomer_shift_mm_per_s": -1.08, "quadrupole_coupling_mm_per_s": 15.0, "Vzz_1e21_V_per_m2": -34.2, "asymmetry": 0.12, "Vzz_axis": "at 89° to its shortest bond (to Sb)"}}, "mean_isomer_shift_mm_per_s": -0.73}, "structure": {"cell": {"a": 7.375, "b": 3.974, "c": 10.102}, "sites": [["Sc", "4c", 0.237, 0.25, 0.1587], ["Sb", "4c", 0.0805, 0.25, 0.8428], ["Sb", "4c", 0.1346, 0.25, 0.4493]], "relaxed_in": "r²SCAN", "starting_structure": "a calculated one from the Alexandria database"}, "ground_state": {"method": "r²SCAN", "program": "dft", "energy_above_hull_meV_per_atom": 88, "magnetic_order": "none"}, "notes_on_the_results": {"notes": ["By Löwdin's projections, Sb1's valence shell holds 1.69 s and 3.66 p electrons, of which the p orbital along the axis of Vzz holds 1.08 electrons, and the two across it 1.29 each on average; Sb2's valence shell holds 1.69 s and 3.43 p electrons, of which the p orbital along the axis of Vzz holds 1.40 electrons, and the two across it 1.02 each on average. These counts move charge from anions to cations, so they compare only between sites with like neighbours, and to about 0.03 electron. In our tests such counts followed large changes of a gradient, but not always those of about 10%. In a few test crystals an s electron was worth about −19 mm/s of shift, and a p electron +1."]}, "run_times": {"this_property": ["r²SCAN single point with electric field gradients, 2 runs (12 atoms): 12 s (320 k-points) and 15 s (650 k-points) on 16 vCPUs (AMD EPYC).", "r²SCAN single point (12 atoms, 320 k-points): 16 s on 16 vCPUs (AMD EPYC).", "Together these used 11 vCPU-minutes."]}}